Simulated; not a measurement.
{"formula": "Sr2PtSbO6", "space_group": "C2/m", "property": "surface energy and band edges", "of": {"face": "(3 1 -1)", "termination": "O, with O at 0.20 Å and O at 0.44 Å beneath it as cut"}, "method": {"name": "r²SCAN on a slab, with HSE06 for the band edges that are marked so", "program": "dft"}, "notes": ["The cut breaks 12.2 Sr–O (2.57 to 2.92 Å) and 4.1 Sb–O (2.03 Å) bonds per nm², for the two new faces together.", "The slab is bare and stoichiometric. A learned potential (PET-OMat) chose its cut and starting positions, from which r²SCAN relaxed it, with its middle held.", "The values leave out spin–orbit coupling.", "The remaining notes are on the crystal's structure and ground state.", "With spin–orbit coupling a gap in r²SCAN is usually too narrow, so it needn't be nearer the real one than the gap without.", "The magnetic orders were compared without spin–orbit coupling, which is strong on Pt, and can change which is lowest.", "r²SCAN can choose the wrong magnetic order, or give one to a crystal that really has none."], "caution": "Some of these results are doubtful; see the notes after them.", "structure": {"cell": {"a": 11.077, "b": 5.426, "c": 4.98, "beta": 109.61}, "sites": [["Sr", "4i", 0.2324, 0, 0.7151], ["Pt", "2a", 0, 0, 0], ["Sb", "2d", 0, 0.5, 0.5], ["O", "4i", 0.3261, 0, 0.2334], ["O", "8j", 0.073, 0.2468, 0.2952]], "relaxed_in": "r²SCAN", "starting_structure": "a calculated one from the Alexandria database", "slab": {"atoms": 60, "thickness_A": 17.3, "surface_cell": {"a": 6.66, "b": 7.37, "gamma": 89.0}}}, "values": {"surface_energy_J_per_m2": null, "ionisation_energy_eV": null, "electron_affinity_eV": null}, "ground_state": {"method": "r²SCAN", "program": "dft", "energy_above_hull_meV_per_atom": 64, "magnetic_order": "antiferromagnetic"}, "notes_on_the_results": {"notes": ["The slab, or the cell that it's set against, may not have kept the crystal's state of spins and orbitals, since the slab has under a quarter of that cell's gap. So its figures are unreliable, and none is given as a value.", "The remaining notes are on the crystal's structure and ground state.", "Without a U, the gap in r²SCAN of a compound with moments on an open d shell can be several times too narrow."], "on_the_method": {"known_error": "None applies, since it gives no value."}}, "run_times": {"this_property": ["The learned potential PET-OMat, first guess at the structure, which DFT may not use (20 atoms): 8 s on 4 vCPUs (Intel Xeon).", "The learned potential PET-OMat, screening and relaxations of candidate slabs, 4 runs: from 1.9 min (at most 96 atoms, 1 face) to 9.3 min (at most 200 atoms, 2 faces) on 16 vCPUs (AMD EPYC), summing to 21 min.", "r²SCAN relaxation in a fixed cell, 8 runs (spin-polarised, cell with vacuum): from 24 s (40 atoms, 9 k-points, 5 steps) to 8.9 min (100 atoms, 24 k-points, 6 steps) on 16 vCPUs, summing to 26 min.", "r²SCAN single point, 12 runs (spin-polarised): from 20 s (40 atoms, 9 k-points, cell with vacuum) to 11 min (100 atoms, 54 k-points, cell with vacuum) on 16 vCPUs, summing to 32 min.", "HSE06 single point with band energies (20 atoms, 36 k-points, bands at 4 k-points, spin-polarised): 37 s on 16 vCPUs (AMD EPYC).", "r²SCAN single point with band energies, 4 runs (spin-polarised): from 9 s (20 atoms, 36 k-points, bands at 1 k-point) to 16 min (100 atoms, 54 k-points, bands at 17 k-points, cell with vacuum) on 16 vCPUs, summing to 18 min.", "HSE06 single point, 3 runs (spin-polarised, cell with vacuum): from 3.4 min (40 atoms, 9 k-points) to 8.7 min (60 atoms, 8 k-points) on 16 vCPUs (AMD EPYC), summing to 19 min.", "Together these used 31 vCPU-hours.", "These runs were for 3 cuts of its faces together."]}}